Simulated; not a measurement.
{"stack_from_the_bottom_up": "Al-terminated CuAl2(110) | 4 atomic planes of Mo(110) | Al-terminated CuAl2(110)", "subject": "The electrical resistance and the adhesion of a thin crystalline layer between two conductors, as at the floor of a via in a chip's wiring.", "series": ["Conductors on both sides of 4 atomic planes of Mo(110) (what changes is the conductor, and with it the match of the lattices)", "Liners between two crystals of Al-terminated CuAl2(110) (what changes is the liner, which is one sheet, a film of about 1 nm, or a few such films)"], "method": {"structure": "Plane-wave PAW r²SCAN in our DFT code, at 0 K, with a smooth cutoff centred on 450 eV and no spin–orbit coupling. The slab has 250 atoms and 103 Å², with vacuum beyond it and a dipole correction. Its crystals share one plane lattice, at which each bulk was relaxed along the normal. Each lead's outer planes keep that bulk's spacing, and the upper ones move as one block. The rest was relaxed with 8 k-points in the plane and 0.2 eV of Gaussian smearing, without spin.", "search": "The learned potentials PET-MAD-XS and PET-MAD proposed forms, in 360 relaxations and short anneals. Those varied each crystal's translation and twin, and the number of each lead's atoms at its face (by whole formula units), which come from or go to its bulk. 2 of 2 independent searches ended within 0.01 J/m² of PET-MAD's lowest. r²SCAN relaxed 3 forms, and a further search followed. It held a compound lead's face at a fixed, higher count of atoms, in 5 separate runs on the same potentials, with 390 relaxations and anneals in all. Added atoms could reach further out by their own volume, but forms whose first layers mixed were set aside. Searches like the first, with that room, went on from its lowest forms for 585 more. r²SCAN relaxed 16 new forms, and the lowest of all that kept both leads' crystals whole is given. The faces, their terminations and orientation, and the repeat were chosen, and not searched. The interfaces were kept sharp, so mixing and reaction weren't tried.", "resistance": "Landauer transmission at zero bias between two semi-infinite perfect crystals, from plane-wave PAW DFT in our DFT code, in r²SCAN, PBEsol and LAK (the meta-GGA of Lebeda, Aschebrock and Kümmel), all on one structure. The junction's potential comes from a slab of 400 atoms, with about 15 Å or more of each crystal, k-points that span 38 Å or more, a Gaussian smearing of 0.1 eV and no search for lower electronic states. Each crystal's potential comes from a bulk run of its own. The plane waves fade out smoothly around 450 eV in r²SCAN, 360 eV in PBEsol and 570 eV in LAK. The conductance per area, G, is averaged over the electrons' energies at 300 K, with the atoms at rest, and is summed over 50 inequivalent k-points in r²SCAN, on a fixed mesh of 12×8. With G₁ and G₂ the perfect crystals' ballistic conductances, the specific resistance is 1/G − (1/G₁ + 1/G₂)/2, a formula that takes the arriving electrons' directions to be randomised. 1 fΩ m² is 10⁻¹⁵ Ω m².", "adhesion": "The work of adhesion parts two materials. A bare lead is left with a perfect, pure face, for which any atoms come from or go to its bulk, and a film stays on its other side. The stack has the same layers from both ends, so only its upper side was parted. Each half keeps the stack's plane lattice, and was shaken and relaxed by r²SCAN, with no search for reconstructions. The energies are single points with 18 k-points and 0.15 eV of smearing, extrapolated to none, each with a search for lower electronic states, which tries other magnetic orders in r²SCAN only. PBEsol and RPBE use r²SCAN's structures, scaled evenly to their own mean volume of the two leads."}, "checks_and_errors": {"resistance": "This method missed its lab check. On sharp joins of 27 pairs of elemental metals, the main method differed from the resistances measured in cold, mostly sputtered multilayers by a factor of 1.8 on average, with 16 too high, and several off by over threefold. A magnet counted by a quarter of the sum of its two spins' resistances. Without the 4 pairs that mix most in those samples the mean factor was 1.6. Where two pairs' measurements differ by over 75%, it ordered them rightly 83% of the time. Through a layer of h-BN it was many orders of magnitude under the one measurement, whose transferred sheet may not have been in clean contact. We found no usable measurement for a conducting liner, a residue or a compound's join. As a second code, SIESTA with TBtrans repeated 88 of our smaller junctions in PBEsol, on the same structures and by the same formula. Of those, 53 had a liner or residue, and 81 were drawn at random. It gave no result on 2 more. It hadn't finished 2 more. Our DFT code's whole resistance differed from SIESTA's by a median 1.9%, and by at most 17%.", "adhesion": "Works of adhesion missed our lab check, on 12 similar pairs, nearly all with Cu. Clean cells at 0 K differed from the measurements, most of which were made hot, by 99% of their size on average (10 too high).", "our_tests_of_these_stacks": "In 12 stacks, longer leads with refined k-points moved the resistance by under 4%, but by 9% through graphene. In eight, denser k-points moved the work by under 1%. Relaxing 4 Å more of each lead moved the work by up to 3%, and the resistance by up to 4% in six joins and by 5, 9 and 21% through three crystalline films. In 11 such stacks drawn at random, a search of twice the effort from another seed found a form over 0.01 J/m² lower once, by 0.08 J/m². The match matters more: Mo(001) | TiN(001) | Mo(001) had about three times the resistance and twice the adhesion with Mo[100] along TiN[110], atom for atom, as with their cube axes aligned, at 8:9 cells. ", "limits": "The film has no vacancies or grain boundaries, and its atoms are at rest, so it lacks a real film's own resistivity, and its resistance needn't rise with its thickness. A real liner is often amorphous, off its formula or oxidised. A small repeat has no widely spaced misfit dislocations, and fixes the crystals' orientation and strain."}, "layers_in_r²SCAN": {"lower CuAl2": {"crystal": "θ phase", "surface_cells": 5, "principal_strains_in_the_plane_percent": [1.9, -0.7], "strain_along_the_normal_percent": -0.5}, "Mo": {"crystal": "bcc", "surface_cells": 15, "principal_strains_in_the_plane_percent": [1.5, -3.6], "height_from_its_lowest_atom_to_its_highest_A": 6.94, "mean_and_largest_distance_of_an_atom_from_its_crystal's_site_A": [0.04, 0.1], "least_angle_between_its_closest_rows_and_those_of_the_crystal_below_deg": 2}, "upper CuAl2": {"crystal": "θ phase", "surface_cells": 5, "principal_strains_in_the_plane_percent": [1.9, -0.7], "strain_along_the_normal_percent": -0.5, "least_angle_between_its_closest_rows_and_those_of_the_crystal_below_deg": 2}, "atoms_added_to_the_lower_and_the_upper_lead's_perfect_face": [15, 15]}, "resistance": {"by_method": {"r²SCAN": {"specific_resistance_fOhm_m2": 2.32, "conductance_per_fOhm_m2": 0.289, "perfect_crystal's_ballistic_conductance_per_fOhm_m2": 0.879, "percent_of_channels_reflected": 67.1, "change_in_the_resistance_on_every_other_k_point_percent": 2.8}, "PBEsol": {"specific_resistance_fOhm_m2": 2.06, "conductance_per_fOhm_m2": 0.3172, "perfect_crystal's_ballistic_conductance_per_fOhm_m2": 0.911, "percent_of_channels_reflected": 65.2, "change_in_the_resistance_on_every_other_k_point_percent": 1.0}, "LAK": {"specific_resistance_fOhm_m2": 2.6, "conductance_per_fOhm_m2": 0.2664, "perfect_crystal's_ballistic_conductance_per_fOhm_m2": 0.863, "percent_of_channels_reflected": 69.1, "change_in_the_resistance_on_every_other_k_point_percent": 2.5}}, "range_across_methods_as_percent_of_their_mean": 23.2, "what_it_adds_to_a_via_of_10_by_10_nm_in_r²SCAN_ohm": 23.2}, "adhesion": {"Mo | upper CuAl2": {"work_of_adhesion_J_m2": {"r²SCAN": 3.88, "PBEsol": 3.96, "RPBE": 3.21}, "work_functions_of_the_parted_faces_in_r²SCAN_eV": {"lower half": 4.63, "upper half": 4.37}}}, "other_low_forms": [{"r²SCAN_energy_over_the_given_form_J_m2": 0.016, "r²SCAN_specific_resistance_fOhm_m2": 2.36, "doubts": ["Some of these results are doubtful; see the notes after them."], "notes_on_the_results": {"doubts": ["In r²SCAN: a crystal's potential in the slab strays from its bulk's by over 0.15 eV somewhere, so the slab may be too short."]}}], "with_copper_for_comparison": {"Cu(111) | 4 atomic planes of Mo(110) | Cu(111)": {"specific_resistance_fOhm_m2": {"r²SCAN": 1.44, "PBEsol": 1.34, "LAK": 1.55}, "work_of_adhesion_J_m2": {"r²SCAN": 3.59, "PBEsol": 3.83, "RPBE": 2.86}}}, "bonds_and_charges_in_r²SCAN": {"lower CuAl2 | Mo": {"spacing_of_the_two_first_layers_A": 2.2, "their_ranges_of_heights_A": [0.43, 0.19], "pairs_of_the_two_materials": {"Al-Mo": {"shortest_A": 2.55, "within_3.19_A": {"per_nm2": 41.7, "mean_A": 2.8}}, "Cu-Mo": {"shortest_A": 2.56, "within_3.32_A": {"per_nm2": 2.9, "mean_A": 2.76}}}, "atoms_at_the_interface": {"lower CuAl2": {"Al": {"atoms": 14}, "Cu": {"atoms": 1}}, "Mo": {"Mo": {"atoms": 15}}}}, "Mo | upper CuAl2": {"spacing_of_the_two_first_layers_A": 2.2, "their_ranges_of_heights_A": [0.19, 0.43], "pairs_of_the_two_materials": {"Mo-Al": {"shortest_A": 2.55, "within_3.19_A": {"per_nm2": 41.7, "mean_A": 2.8}}, "Mo-Cu": {"shortest_A": 2.56, "within_3.32_A": {"per_nm2": 2.9, "mean_A": 2.76}}}, "atoms_at_the_interface": {"Mo": {"Mo": {"atoms": 15}}, "upper CuAl2": {"Al": {"atoms": 14}, "Cu": {"atoms": 1}}}}, "the leads' deeper relaxed planes": {"lower CuAl2": {"Al": {"atoms": 20}, "Cu": {"atoms": 10}}, "upper CuAl2": {"Al": {"atoms": 20}, "Cu": {"atoms": 10}}}}, "notes": ["The given form has 15 atoms added to each lead's perfect face. That takes diffusion, so a real interface needn't reach it. ", "The lower CuAl2 is Al-terminated as cut and when bare, but here its first layer is 14 Al + 1 Cu.", "The upper CuAl2 is Al-terminated as cut and when bare, but here its first layer is 14 Al + 1 Cu.", "In r²SCAN, PBEsol and LAK: a crystal's potential in the slab strays from its bulk's by over 0.15 eV somewhere, so the slab may be too short.", "The first layer of a lead with added atoms, whose spacing is given, ends at the widest gap in height that begins within 1 Å of its outermost atom."], "structure": {"about": "The relaxed slab. Its first 35 atoms and its next 35 are perfect crystal, which the lower and the upper lead continue.", "cell_A": [[8.3, 0.0, 0.0], [-3.8524, 12.4118, 0.0], [0.0, 0.0, 44.0]], "atoms_A": [["Al", 5.912, 1.411, 10.721], ["Al", 6.031, 6.376, 10.721], ["Al", -2.15, 11.341, 10.721], ["Al", 1.821, 3.894, 10.721], ["Al", 1.94, 8.858, 10.721], ["Al", 3.197, 1.47, 9.369], ["Al", 3.316, 6.434, 9.369], ["Al", 3.435, 11.399, 9.369], ["Al", -0.893, 3.952, 9.369], ["Al", -0.774, 8.917, 9.369], ["Al", 4.535, 3.835, 9.369], ["Al", 4.654, 8.8, 9.369], ["Al", 0.326, 1.353, 9.369], ["Al", 0.445, 6.317, 9.369], ["Al", 0.564, 11.282, 9.369], ["Al", 1.821, 3.894, 8.017], ["Al", 1.94, 8.858, 8.017], ["Al", 5.912, 1.411, 8.017], ["Al", 6.031, 6.376, 8.017], ["Al", -2.15, 11.341, 8.017], ["Cu", 1.762, 1.411, 7.265], ["Cu", 1.881, 6.376, 7.265], ["Cu", 2.0, 11.341, 7.265], ["Cu", 5.971, 3.894, 7.265], ["Cu", -2.21, 8.858, 7.265], ["Cu", 3.807, 0.17, 7.252], ["Cu", 3.926, 5.135, 7.252], ["Cu", 4.045, 10.099, 7.252], ["Cu", -0.284, 2.652, 7.252], ["Cu", -0.165, 7.617, 7.252], ["Al", 3.866, 2.652, 6.5], ["Al", 3.985, 7.617, 6.5], ["Al", 7.957, 0.17, 6.5], ["Al", -0.224, 5.135, 6.5], ["Al", -0.105, 10.099, 6.5], ["Al", 1.732, 2.692, 36.076], ["Al", -2.239, 10.139, 36.076], ["Al", 5.942, 5.174, 36.076], ["Al", 5.823, 0.209, 36.076], ["Al", 1.851, 7.656, 36.076], ["Al", 7.318, 2.75, 37.429], ["Al", 3.347, 10.197, 37.429], ["Al", 3.228, 5.232, 37.429], ["Al", 3.109, 0.268, 37.429], ["Al", -0.863, 7.715, 37.429], ["Al", 0.356, 5.116, 37.429], ["Al", 0.237, 0.151, 37.429], ["Al", 4.566, 7.598, 37.429], ["Al", 4.447, 2.633, 37.429], ["Al", 0.475, 10.08, 37.429], ["Al", 5.942, 5.174, 38.781], ["Al", 5.823, 0.209, 38.781], ["Al", 1.851, 7.656, 38.781], ["Al", 1.732, 2.692, 38.781], ["Al", -2.239, 10.139, 38.781], ["Cu", -2.299, 7.656, 39.533], ["Cu", 5.882, 2.692, 39.533], ["Cu", 1.911, 10.139, 39.533], ["Cu", 1.792, 5.174, 39.533], ["Cu", 1.673, 0.209, 39.533], ["Cu", -0.253, 6.415, 39.545], ["Cu", -0.372, 1.45, 39.545], ["Cu", 3.956, 8.897, 39.545], ["Cu", 3.837, 3.933, 39.545], ["Cu", -0.134, 11.38, 39.545], ["Al", -0.313, 3.933, 40.297], ["Al", 4.016, 11.38, 40.297], ["Al", 3.897, 6.415, 40.297], ["Al", 3.778, 1.45, 40.297], ["Al", -0.194, 8.897, 40.297], ["Mo", 4.957, 6.422, 20.038], ["Mo", -0.557, 6.392, 20.075], ["Mo", 2.187, 6.392, 20.116], ["Mo", 4.088, 3.923, 20.037], ["Mo", 6.841, 3.945, 20.083], ["Mo", 1.3, 3.925, 20.072], ["Mo", 3.187, 1.447, 19.929], ["Mo", 5.946, 1.436, 19.971], ["Mo", 0.391, 1.427, 19.962], ["Mo", -1.531, 11.35, 19.996], ["Mo", 1.235, 11.331, 20.051], ["Mo", 3.984, 11.339, 20.043], ["Mo", -2.433, 8.872, 20.066], ["Mo", 0.321, 8.878, 20.043], ["Mo", 3.106, 8.837, 20.049], ["Mo", 4.03, 7.633, 22.301], ["Mo", -1.506, 7.636, 22.302], ["Mo", 1.257, 7.636, 22.316], ["Mo", 3.144, 5.154, 22.312], ["Mo", 5.903, 5.161, 22.309], ["Mo", 0.373, 5.157, 22.325], ["Mo", 2.241, 2.676, 22.252], ["Mo", 5.018, 2.673, 22.253], ["Mo", -0.515, 2.671, 22.269], ["Mo", 1.362, 0.198, 22.228], ["Mo", 4.12, 0.198, 22.245], ["Mo", 6.881, 0.196, 22.249], ["Mo", 4.92, 10.122, 22.28], ["Mo", -0.614, 10.119, 22.271], ["Mo", 2.153, 10.113, 22.285], ["Mo", 3.087, 8.878, 24.516], ["Mo", -2.447, 8.887, 24.511], ["Mo", 0.321, 8.881, 24.524], ["Mo", 2.197, 6.391, 24.568], ["Mo", 4.977, 6.392, 24.547], ["Mo", -0.562, 6.391, 24.551], ["Mo", 1.317, 3.913, 24.545], ["Mo", 4.072, 3.917, 24.527], ["Mo", 6.84, 3.916, 24.542], ["Mo", 0.414, 1.434, 24.484], ["Mo", 3.185, 1.432, 24.471], ["Mo", 5.955, 1.427, 24.487], ["Mo", 3.976, 11.367, 24.494], ["Mo", -1.551, 11.364, 24.479], ["Mo", 1.212, 11.364, 24.493], ["Mo", 2.14, 10.128, 26.729], ["Mo", 4.901, 10.163, 26.746], ["Mo", -0.614, 10.122, 26.753], ["Mo", 1.238, 7.65, 26.798], ["Mo", 4.024, 7.661, 26.754], ["Mo", -1.527, 7.67, 26.744], ["Mo", 0.369, 5.141, 26.867], ["Mo", 3.166, 5.162, 26.836], ["Mo", 5.91, 5.153, 26.823], ["Mo", -0.531, 2.666, 26.76], ["Mo", 2.258, 2.664, 26.724], ["Mo", 5.017, 2.643, 26.712], ["Mo", 6.902, 0.166, 26.758], ["Mo", 1.372, 0.196, 26.679], ["Mo", 4.116, 0.196, 26.722], ["Al", 1.694, 2.698, 30.999], ["Al", -1.021, 6.437, 28.916], ["Al", 1.222, 11.446, 28.855], ["Cu", 1.671, 0.248, 30.946], ["Cu", -2.231, 7.641, 31.003], ["Cu", 5.847, 2.721, 31.043], ["Cu", 1.959, 10.127, 30.885], ["Cu", 3.795, 3.909, 31.232], ["Cu", -2.217, 10.163, 31.037], ["Cu", 1.771, 5.134, 31.225], ["Cu", -0.401, 1.501, 31.096], ["Cu", 4.025, 8.889, 31.067], ["Al", 3.838, 1.384, 31.976], ["Al", -0.157, 8.914, 31.949], ["Al", -0.436, 3.996, 32.084], ["Al", 4.035, 11.386, 31.96], ["Al", 3.936, 6.4, 31.916], ["Al", 1.016, 1.428, 33.264], ["Al", 5.399, 8.933, 33.204], ["Al", 5.251, 3.966, 33.241], ["Al", 1.288, 11.387, 33.181], ["Al", 1.193, 6.486, 33.269], ["Al", 2.393, 3.869, 33.334], ["Al", -1.523, 11.368, 33.19], ["Al", -1.692, 6.402, 33.216], ["Al", 6.503, 1.422, 33.222], ["Al", 2.582, 8.915, 33.18], ["Al", -0.327, 3.93, 34.695], ["Al", 4.016, 11.376, 34.61], ["Al", 3.914, 6.417, 34.593], ["Al", 3.765, 1.446, 34.619], ["Al", -0.187, 8.905, 34.607], ["Cu", -0.257, 6.426, 35.322], ["Cu", -0.382, 1.439, 35.33], ["Cu", 3.957, 8.897, 35.306], ["Cu", 3.845, 3.938, 35.34], ["Cu", -0.128, 11.377, 35.309], ["Cu", 1.795, 5.192, 35.352], ["Cu", 1.673, 0.19, 35.342], ["Cu", -2.296, 7.668, 35.33], ["Cu", 5.87, 2.673, 35.343], ["Cu", 1.916, 10.142, 35.322], ["Cu", -0.21, 6.4, 31.199], ["Cu", 1.887, 7.665, 31.028], ["Al", 3.953, 11.327, 29.087], ["Al", 4.569, 6.495, 29.047], ["Cu", 2.077, 3.86, 28.978], ["Cu", -0.117, 11.38, 31.032], ["Al", -2.617, 8.902, 28.883], ["Al", 4.666, 3.891, 28.944], ["Al", 2.884, 8.769, 28.872], ["Al", 1.718, 6.253, 28.998], ["Al", -0.58, 3.872, 29.247], ["Al", 6.223, 1.548, 28.882], ["Al", 0.679, 1.473, 28.818], ["Cu", 5.944, 5.173, 30.762], ["Al", -1.546, 11.391, 28.859], ["Al", 3.392, 1.486, 28.982], ["Cu", 5.859, 0.189, 31.012], ["Al", 0.202, 8.898, 29.066], ["Al", 1.861, 3.886, 15.796], ["Al", 4.556, 0.145, 17.881], ["Al", -1.522, 7.547, 17.941], ["Cu", 1.884, 6.336, 15.85], ["Cu", 1.933, 11.356, 15.795], ["Cu", 6.007, 3.863, 15.753], ["Cu", -2.257, 8.869, 15.912], ["Cu", -0.24, 2.676, 15.562], ["Cu", 1.917, 8.832, 15.757], ["Cu", 1.784, 1.449, 15.573], ["Cu", 3.955, 5.083, 15.699], ["Cu", 3.976, 10.105, 15.728], ["Al", -0.284, 5.199, 14.82], ["Al", -0.141, 10.082, 14.848], ["Al", 3.991, 2.588, 14.714], ["Al", 3.966, 7.61, 14.835], ["Al", 7.918, 0.184, 14.889], ["Al", 2.537, 5.156, 13.532], ["Al", 2.602, 10.063, 13.592], ["Al", 6.603, 2.619, 13.555], ["Al", -1.587, 7.609, 13.615], ["Al", 2.36, 0.098, 13.528], ["Al", 1.161, 2.715, 13.463], ["Al", 1.224, 7.628, 13.606], ["Al", 5.248, 0.183, 13.58], ["Al", 5.351, 5.162, 13.574], ["Al", -2.881, 10.082, 13.617], ["Al", 3.88, 2.655, 12.103], ["Al", 3.984, 7.621, 12.186], ["Al", 7.939, 0.168, 12.208], ["Al", -0.212, 5.139, 12.177], ["Al", -0.113, 10.092, 12.189], ["Cu", 3.811, 0.159, 11.475], ["Cu", 3.935, 5.146, 11.467], ["Cu", 4.044, 10.1, 11.491], ["Cu", -0.292, 2.647, 11.456], ["Cu", -0.171, 7.619, 11.488], ["Cu", 1.758, 1.393, 11.445], ["Cu", 1.881, 6.395, 11.455], ["Cu", 1.998, 11.329, 11.467], ["Cu", 5.983, 3.911, 11.454], ["Cu", -2.215, 8.855, 11.475], ["Cu", 3.765, 0.184, 15.592], ["Cu", -2.184, 11.331, 15.77], ["Al", 4.048, 7.668, 17.708], ["Al", 7.263, 0.088, 17.761], ["Cu", 1.487, 2.728, 17.82], ["Cu", -0.182, 7.615, 15.764], ["Al", 2.313, 10.09, 17.912], ["Al", 7.198, 2.694, 17.852], ["Al", 5.112, 10.227, 17.924], ["Al", 1.816, 0.333, 17.801], ["Al", 4.144, 2.715, 17.552], ["Al", 5.633, 5.037, 17.913], ["Al", 2.877, 5.111, 17.977], ["Cu", 5.91, 1.411, 16.04], ["Al", 1.247, 7.603, 17.936], ["Al", 0.164, 5.1, 17.813], ["Cu", 5.995, 6.395, 15.783], ["Al", -0.507, 10.092, 17.729]]}, "run_times": ["r²SCAN relaxation of a bulk crystal, in our DFT code, 2 runs (6 atoms): 8 to 13 s each on 16 vCPUs (AMD EPYC).", "r²SCAN relaxation of a bulk crystal, in our DFT code (1 atoms): 4 s on 8 vCPUs (AMD EPYC).", "r²SCAN relaxation of the bulk crystals on their common plane lattice, in our DFT code (6 atoms): 159 s on 16 vCPUs (Intel Xeon).", "search for the stack's forms with the learned potentials PET-MAD-XS and PET-MAD, 4 runs (220 to 250 atoms): 1,460 to 3,428 s each on 16 vCPUs (AMD EPYC).", "r²SCAN relaxation of the stack, in our DFT code, 18 runs (220 to 250 atoms): 36 to 67 s each on one H100.", "search at one count of a lead's atoms with the learned potentials PET-MAD-XS and PET-MAD, 5 runs (223 to 253 atoms): 373 to 2,084 s each on 16 vCPUs (AMD EPYC, Intel Xeon).", "r²SCAN single point of a strained bulk crystal, in our DFT code, 2 runs (6 atoms): 58 to 114 s each on 16 vCPUs (AMD EPYC, Intel Xeon).", "r²SCAN single point, in our DFT code, 4 runs (155 to 250 atoms): 75 to 110 s each on one H100.", "r²SCAN relaxation of one of the parted halves, in our DFT code, 2 runs (80 to 155 atoms): 20 to 23 s each on one H100.", "PBEsol relaxation of a bulk crystal, in our DFT code, 2 runs (6 atoms): 15 s each on 16 vCPUs (AMD EPYC).", "PBEsol single point, in our DFT code, 3 runs (155 to 250 atoms): 46 to 58 s each on one H100.", "RPBE relaxation of a bulk crystal, in our DFT code, 2 runs (6 atoms): 14 to 29 s each on 16 vCPUs (AMD EPYC).", "RPBE single point, in our DFT code, 3 runs (155 to 250 atoms): 40 to 57 s each on one H100.", "r²SCAN single point, in our DFT code (80 atoms): 602 s on 16 vCPUs (AMD EPYC).", "PBEsol single point, in our DFT code (80 atoms): 255 s on 16 vCPUs (AMD EPYC).", "RPBE single point, in our DFT code (80 atoms): 349 s on 16 vCPUs (Intel Xeon).", "PBEsol single point of a strained bulk crystal, in our DFT code, 2 runs (6 atoms): 63 to 74 s each on 16 vCPUs (AMD EPYC).", "RPBE single point of a strained bulk crystal, in our DFT code, 2 runs (6 atoms): 62 to 73 s each on 16 vCPUs (AMD EPYC, Intel Xeon).", "r²SCAN transmission in our DFT code, 3 runs (370 to 400 atoms): 154 to 172 s each on one H100.", "PBEsol transmission in our DFT code, 2 runs (370 to 400 atoms): 113 to 127 s each on one H100.", "LAK transmission in our DFT code, 2 runs (370 to 400 atoms): 215 to 230 s each on one H100."]}